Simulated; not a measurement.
{"formula": "AgPu(PO4)2", "space_group": "P-1", "property": "relaxed structure and formation energy", "method": {"name": "r²SCAN", "program": "dft", "known_error": "On compounds of Pa to Cm in our tests, with or without rVV10, it missed over 50 measured formation enthalpies by 0.07 to 0.08 eV per atom and 147 volumes by 2.2% on average."}, "notes": ["The hull is built from a list of measured and predicted phases of these elements, in the same method. Most of those were relaxed by a learned potential and then loosely by DFT, which in a few left the potential's cell as it was.", "In our tests the cohesive energies of 22 transition metals missed by 0.4 eV per atom on average, and a compound carries its elements' errors in proportion.", "In our tests the cohesive energies of Th to Cm missed by up to 1 eV per atom.", "The density takes Pu's mass number as 244.", "A label such as O1 counts that element's sites, in the structure's order.", "Our list of phases has no other structure of this formula, so none was compared.", "A partly filled 5f shell has several states in r²SCAN, and a calculation can end in one that is up to 0.1 eV per atom above the lowest, with another gap and another ranking of the magnetic orders. An order of the 5f electrons can distort a crystal far more here than it really does: in our tests it strained a cubic one by 3.5%.", "The moments on plutonium are the spins alone, without the orbital moment, which opposes the spin and is usually as large or larger. The real moments on plutonium, and their order, may be quite different, or they may vanish.", "Plutonium has no stable isotope, so this crystal is radioactive.", "Its gap is called direct or indirect in the zone of the magnetic cell, which is twice as large as the crystal's primitive cell and folds its bands. r²SCAN puts the filled 5f levels of plutonium too high and the empty ones too low, so the real gap may be much wider than r²SCAN's, as it was by 1.5 to 2 eV in our tests of three dioxides.", "r²SCAN can choose the wrong magnetic order, or give one to a crystal that really has none."], "caution": "Some of these results are doubtful; see the notes after them.", "values": {"formation_energy_eV_per_atom": -2.303, "energy_above_hull_meV_per_atom": 45, "cohesive_energy_eV_per_atom": 5.27, "band_gap_eV": 0.88, "gap_is_direct": false, "least_direct_gap_eV": 0.97, "density_g_per_cm3": 5.1, "volume_Å3_per_atom": 14.69, "magnetic_order": "antiferromagnetic", "kind_of_order_is_decided_in_this_method": false, "net_moment_μB_per_formula_unit": 0.0, "dimensions_of_bonding": 3, "is_polar": false, "nearest_neighbours_Å": {"P–O": 1.51, "Ag–O": 2.09, "Pu–O": 2.2}, "neighbours": {"Ag": "4 O (2 at 2.09 and 2 at 2.19 Å) [AgO₄ square]", "Pu": "6 O (2 at 2.20, 2 at 2.21 and 2 at 2.31 Å) [PuO₆ octahedron, angles 79 to 101°]", "P": "4 O (1 at 1.51, 2 at 1.54 and 1 at 1.58 Å)", "O1": "1 P at 1.51 Å and 1 Ag at 2.09 Å (P–O–Ag 129°)", "O2 and O4": "1 P at 1.54 Å and 1 Pu at 2.20 to 2.21 Å", "O3": "1 P at 1.58 Å, 1 Ag at 2.19 Å and 1 Pu at 2.31 Å"}, "shortest_distances_of_other_pairs_Å": {"Ag–Pu": 3.78}, "lowest_mixture_of_other_formulas": [{"formula": "PuO(PO4)", "space_group": "P-1", "share_of_atoms": 0.389, "formation_energy_eV_per_atom": -2.793, "structure_is_by_analogy": true}, {"formula": "Ag3P2O7", "space_group": "C2/c", "share_of_atoms": 0.333, "formation_energy_eV_per_atom": -1.503, "structure_is_from": "OQMD"}, {"formula": "PuP2O7", "space_group": "P2_12_12_1", "share_of_atoms": 0.278, "formation_energy_eV_per_atom": -2.738, "structure_is_by_analogy": true}], "energy_above_that_mixture_meV_per_atom": 45}, "structure": {"cell": {"a": 4.736, "b": 5.512, "c": 7.562, "alpha": 78.89, "beta": 87.09, "gamma": 65.6}, "sites": [["Ag", "1a", 0, 0, 0], ["Pu", "1b", 0, 0, 0.5], ["P", "2i", 0.361, 0.3115, 0.7369], ["O", "2i", 0.2287, 0.2533, 0.9179], ["O", "2i", 0.264, 0.2116, 0.5837], ["O", "2i", 0.2746, 0.8418, 0.2541], ["O", "2i", 0.279, 0.6175, 0.6817]], "relaxed_in": "r²SCAN", "before_relaxation": {"source": "a calculated one from the Alexandria database", "space_group": "C2/m", "cell": {"a": 8.978, "b": 5.631, "c": 8.16, "beta": 99.91}, "sites": [["Ag", "2a", 0, 0, 0], ["Pu", "2c", 0, 0, 0.5], ["P", "4i", 0.318, 0, 0.2842], ["O", "4i", 0.2134, 0, 0.4205], ["O", "4i", 0.2317, 0, 0.1089], ["O", "8j", 0.0779, 0.2761, 0.6819]]}}, "notes_on_the_results": {"notes": ["DFT reaches this structure both by itself and after a learned potential has taken the relaxation's first steps. No distortion of lower symmetry was looked for, except any that an order of spins or orbitals brings, so the crystal may be unstable against one.", "The lowest orders lie so close that the rougher and the final runs rank them differently, so the kind of order isn't decided.", "The crystal's relaxation began in space group C2/m with 12 atoms in the primitive cell, and didn't keep that symmetry.", "Through its 4 O, Ag shares corners with 2 Pu and 4 P. Through its 6 O, Pu shares corners with 2 Ag and 6 P. Through its 4 O, P shares corners with 2 Ag and 3 Pu.", "The formation energy is relative to fcc Ag, distorted δ-Pu (not its usual form, antiferromagnetic in r²SCAN, unlike the real metal), black P (measured enthalpies usually start from red P or else from white P, which lies higher) and O₂ molecules.", "Against the structure on which the magnetic orders were first compared, the lowest one's relaxation strains the crystal by up to 11.4% and shifts atoms by up to 0.41 Å.", "Its bands and formation energy have no values with spin–orbit coupling, since the run with it ended with other moments than the run without, which may or may not be the coupling's doing. In r²SCAN their gaps are 0.73 eV with it and 0.88 eV without it, on their own k-mesh."]}, "run_times": {"relaxation_and_ground_state": ["The learned potential PET-OMat, first guess at the structure, which DFT may not use (12 atoms): 12 s on 4 vCPUs (AMD EPYC).", "r²SCAN single point, 13 runs (12 atoms, spin-polarised): from 19 s (75 k-points, light settings) to 72 s (100 k-points, light settings) on 4 vCPUs, summing to 8.3 min.", "r²SCAN single point, 35 runs (spin-polarised): from 10 s (24 atoms, 36 k-points, light settings) to 3.3 min (24 atoms, 64 k-points, light settings) on 16 vCPUs, summing to 35 min.", "r²SCAN relaxation, 11 runs (spin-polarised): from 16 s (12 atoms, 120 k-points, 2 steps) to 31 min (24 atoms, 120 k-points, 30 steps) on 16 vCPUs, summing to 56 min.", "r²SCAN single point with band energies, 4 runs (24 atoms, spin-polarised): from 32 s (40 k-points, bands at 13 k-points) to 4.5 min (120 k-points, bands at 95 k-points) on 16 vCPUs, summing to 7.9 min.", "r²SCAN+SOC single point with band energies, 2 runs (24 atoms, 40 k-points): 8.6 min (bands at 13 k-points) and 18 min (with a search for the band edges over many further k-points) on 16 vCPUs.", "Together these used 34 vCPU-hours."]}}